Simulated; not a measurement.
{"formula": "Li6Bi2O7", "space_group": "P2_1/c", "property": "orbital make-up of the electronic states", "method": {"name": "r²SCAN, with Löwdin's projections of the states", "program": "our DFT code", "known_error": "In our tests on 61 crystals, our DFT code and VASP agreed within 0.05 eV on a centre and 1 point on a share nine times in ten, but another choice of orbitals often changes a share by 10 to 60% of itself, and typically moves a centre by 0.1 eV, or by 0.3 for an early metal's d and 0.7 for a metal's p."}, "notes": ["Our DFT code projects the states on free atoms' orbitals, made orthogonal by Löwdin's method, and our own script averages over energy, so counts and shares are approximate.", "A shell's centre is the mean energy of the middle 80% of its filled states, over all its element's atoms, and its marks are the means around their 10% and 90% points. Its count includes its share of the bonds, so a formally empty shell has one too.", "What a shell has below the lowest energy that is counted, as in the 2s bands of N, O and F, is left out, so its count can be short.", "Energies are from the Fermi level, and states are counted down to −12 eV, or −17 for Bi 6s. A shell may have gaps between its marks, so its centre is a mean and needn't be a level. Weight in a distant band can pull a mark far out, and the centre too.", "Densities of states are of both spins, and are converged to about 5%, except beside narrow peaks and in dips. Those at the Fermi level are averaged over about 0.1 eV, so beside a steep edge they take in its tail.", "The rest of the states lies in shells that aren't named, such as most elements' outer s, or in no orbital, as between the atoms. Most metals' empty p shells aren't projected on, so their neighbours' counts and shares take in part of that weight.", "These states are calculated without spin–orbit coupling, which would split Bi 6p."], "caution": "The crystal's structure or ground state is in some doubt; see the notes after the results.", "structure": {"cell": {"a": 5.538, "b": 6.214, "c": 10.719, "beta": 109.55}, "sites": [["Li", "4e", 0.2754, 0.2422, 0.1343], ["Li", "4e", 0.3148, 0.7141, 0.646], ["Li", "4e", 0.351, 0.5086, 0.8811], ["Bi", "4e", 0.2262, 0.5146, 0.3653], ["O", "2a", 0, 0, 0], ["O", "4e", 0.0358, 0.6821, 0.7865], ["O", "4e", 0.4718, 0.5209, 0.2471], ["O", "4e", 0.4753, 0.2475, 0.9909]], "relaxed_in": "r²SCAN", "starting_structure": "a calculated one from the Materials Project"}, "values": {"filled_shells": {"Bi 6s": {"electrons_per_atom": 1.4, "centre_eV": -9.34, "lower_mark_eV": -11.4, "upper_mark_eV": -1.0}, "Bi 6p": {"electrons_per_atom": 1.3, "centre_eV": -5.41, "lower_mark_eV": -6.4, "upper_mark_eV": -3.7}, "O 2p": {"electrons_per_atom": 5.2, "centre_eV": -3.58, "lower_mark_eV": -6.0, "upper_mark_eV": -2.4}}, "states_at_the_fermi_level_per_eV_per_atom": 0.023, "mean_states_per_eV_per_atom_in_ranges_from_the_fermi_level": {"−1.5 to 0 eV": 0.084, "−0.3 to 0 eV": 0.042, "0 to 0.3 eV": 0.069, "0 to 1.5 eV": 0.089}, "shares_at_the_fermi_level_percent": {"O 2p": 64, "Bi 6s": 26, "Bi 6p": 4, "the rest": 6}, "states_at_the_fermi_level_per_eV_per_atom_of_its_element": {"Bi 6s": 0.045, "Bi 6p": 0.007, "O 2p": 0.032}}, "ground_state": {"method": "r²SCAN", "program": "our DFT code", "energy_above_hull_meV_per_atom": 44, "magnetic_order": "none"}, "notes_on_the_results": {"notes": ["Within 1.5 eV of the Fermi level the density of states, per eV and atom and averaged over about 0.1 eV, is highest (0.20) at +0.45 eV. It stays above half of that from +0.23 to +0.88 eV. Within 1.5 eV of the Fermi level it is lowest (0.000) at the upper end of that range.", "The remaining notes are on the crystal's structure and ground state.", "The ground state's bands, in r²SCAN, touch or overlap only slightly, and that functional can close a real gap."]}, "run_times": {"this_property": ["Our DFT code, r²SCAN single point with density of states (30 atoms, 168 k-points, 924-point k-mesh for the density of states): 2.0 min on 16 vCPUs (Intel Xeon)."]}}